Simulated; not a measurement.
{"formula": "TbGa", "space_group": "Cmcm", "property": "plasma frequency and Fermi velocity", "method": {"name": "r²SCAN", "program": "Our DFT code and BoltzTraP2 26.3.1", "known_error": "In our tests on 28 metals, its plasma frequencies missed the measured ones by 13% in the median and were mostly too high, most of all in the magnets Fe and FeSn, at 1.7 and 2.6 times the measured."}, "notes": ["BoltzTraP2 interpolated the bands from 347 irreducible k-points. The sums over the Fermi surface are at 300 K, without spin–orbit coupling. The plasma frequency is Drude's, unscreened. All electrons are taken to have one mean free path λ, which isn't calculated. Correlations that make electrons heavier are left out.", "These are the figures of the magnetic order that is given, and can change much with that order.", "The remaining notes are on the crystal's structure and ground state.", "Tb is calculated as trivalent, with its 4f electrons held in the core, so their moment and levels are left out. Its PAW file is pslibrary's, regenerated with an added f projector that was set by agreement with VASP."], "caution": "The crystal's structure or ground state is in some doubt; see the notes after the results.", "structure": {"cell": {"a": 4.334, "b": 10.894, "c": 4.069}, "sites": [["Tb", "4c", 0, 0.1392, 0.25], ["Ga", "4c", 0, 0.4261, 0.25]], "relaxed_in": "r²SCAN", "starting_structure": "a measured one from the Crystallography Open Database"}, "values": {"plasma_frequency_eV": 3.14, "rms_fermi_velocity_1e5_m_per_s": 4.0, "resistivity_times_mean_free_path_1e-16_ohm_m2": 21.1, "lowest_plasma_frequency_eV": 2.54, "highest_plasma_frequency_eV": 3.74, "resistivity_times_mean_free_path_along_best_axis_1e-16_ohm_m2": 14.9, "resistivity_times_mean_free_path_along_worst_axis_1e-16_ohm_m2": 31.2, "spin_polarisation_of_current_percent": 38}, "ground_state": {"method": "r²SCAN", "program": "our DFT code", "energy_above_hull_meV_per_atom": 0, "magnetic_order_without_4f_moments": "ferromagnetic"}, "notes_on_the_results": {"notes": ["The plasma frequency is 3.74 eV along c, 3.03 along a and 2.54 along b, with a root mean square of 3.14.", "The resistivity times λ is 14.9 × 10⁻¹⁶ Ω m² along c, 23.4 along a and 31.2 along b, with a harmonic mean of 21.1.", "The mean plasma frequency is 2.61 eV for the majority spin and 1.75 eV for the minority spin, which add in squares. In these sums the two spins have 0.39 and 0.18 states per eV and atom, with root-mean-square velocities of 4.03 and 3.94 × 10⁵ m/s. With one relaxation time, the current's spin polarisation is 38%, in favour of the majority spin.", "The remaining notes are on the crystal's structure and ground state.", "DFT often gives a metal weak moments, outside its 4f shells, that the real one lacks, so this one's may not be real."]}, "run_times": {"this_property": ["Our DFT code, r²SCAN single point with band energies, 3 runs (4 atoms, 2,160 k-points, spin-polarised): from 20 s (bands at 156 k-points) to 25 s (bands at 347 k-points) on 16 vCPUs (AMD EPYC), summing to 67 s.", "BoltzTraP2, band interpolation and Boltzmann transport, 2 runs (4 atoms, 10 bands): 4 s (156 irreducible k-points) and 6 s (347 irreducible k-points) on 4 vCPUs (AMD EPYC).", "Together these used 19 vCPU-minutes."]}}